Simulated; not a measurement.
{"formula": "C14H6BiClN2O4", "space_group": "P-1", "property": "refractive index and optical absorption", "method": {"name": "r²SCAN+rVV10 by independent particles, moved to HSE06's gap, without excitons, local fields, phonons or spin–orbit coupling", "program": "dft", "known_error": "In our tests on 54 crystals with direct gaps over 1.2 eV, it missed the refractive index measured below the gap by 3% on average, while Abbe numbers were about a quarter too high, and absorption near the edge was often only half the measured."}, "notes": ["Local fields would lower the index and the absorption most for light polarised perpendicular to its chains. If p, d or f levels of Bi form a band edge, spin–orbit coupling mixes them, which can brighten a weak or forbidden transition, though not one that parity forbids, and can shrink the spread between polarisations.", "The onsets share the error of HSE06's gap. In our tests on 150 semiconductors to which it gave 1 to 4 eV, HSE06 missed the measured gap by 0.3 eV on average, and was up to about 1 eV too narrow in ionic ones.", "Coordinates of k are in the reciprocal axes of the conventional cell.", "The remaining notes are on the crystal's structure and ground state.", "The gap in r²SCAN+rVV10 is typically 20 to 30% too narrow, by our tests."], "structure": {"cell": {"a": 8.599, "b": 8.983, "c": 9.752, "alpha": 110.34, "beta": 115.43, "gamma": 92.33}, "sites": [["Bi", "2i", 0.1267, 0.3091, 0.0251], ["C", "2i", 0.1542, 0.9264, 0.9367], ["C", "2i", 0.1452, 0.548, 0.4615], ["C", "2i", 0.1688, 0.7132, 0.5278], ["C", "2i", 0.2663, 0.7147, 0.2567], ["C", "2i", 0.2675, 0.3002, 0.4667], ["C", "2i", 0.282, 0.4698, 0.5304], ["C", "2i", 0.3393, 0.0107, 0.0744], ["C", "2i", 0.3316, 0.8143, 0.6669], ["C", "2i", 0.3676, 0.9857, 0.7357], ["C", "2i", 0.4111, 0.2372, 0.5356], ["C", "2i", 0.4314, 0.6558, 0.3311], ["C", "2i", 0.4675, 0.9265, 0.136], ["C", "2i", 0.4449, 0.5671, 0.6682], ["C", "2i", 0.4692, 0.7407, 0.7374], ["O", "2i", 0.0582, 0.0134, 0.8751], ["O", "2i", 0.1063, 0.7767, 0.8939], ["O", "2i", 0.1308, 0.6012, 0.1369], ["O", "2i", 0.2648, 0.8596, 0.31], ["N", "2i", 0.3724, 0.1718, 0.1356], ["N", "2i", 0.4168, 0.4961, 0.2665], ["H", "2i", 0.0225, 0.4729, 0.3529], ["H", "2i", 0.0647, 0.7701, 0.4713], ["H", "2i", 0.1451, 0.2194, 0.3615], ["H", "2i", 0.2656, 0.0481, 0.687], ["H", "2i", 0.4045, 0.1075, 0.4865], ["H", "2i", 0.4351, 0.7945, 0.081], ["Cl", "2i", 0.2504, 0.3595, 0.8475]], "relaxed_in": "r²SCAN+rVV10", "starting_structure": "a measured one from the Crystallography Open Database"}, "values": {"refractive_index_at_long_wavelengths": 2.0, "electronic_permittivity": 4.01, "refractive_index_at_589_nm": 2.11, "refractive_index_at_589_nm_by_polarisation": {"at 17° from c": 1.72, "at 43° from a": 2.16, "nearly perpendicular to the ac plane": 2.39}, "birefringence_at_long_wavelengths": 0.554, "birefringence_at_589_nm": 0.675, "abbe_number": 12, "onset_of_direct_absorption_at_1_per_μm_eV": 3.32, "onset_above_band_gap_eV": 0.09, "onset_of_direct_absorption_at_10_per_μm_eV": 3.61, "direct_absorption_at_589_nm_per_μm": 0, "efficiency_of_an_ideal_solar_cell_0.5_μm_thick_by_direct_absorption_percent": 2.0}, "ground_state": {"method": "r²SCAN+rVV10", "program": "dft", "energy_above_hull_meV_per_atom": 195, "magnetic_order": "none"}, "notes_on_the_results": {"notes": ["Every transition is moved up by 0.83 eV, which makes the least direct gap 3.29 eV, as in HSE06. The band gap in HSE06 is 3.23 eV, and without phonons nothing is absorbed between the two.", "The transition across r²SCAN+rVV10's least direct gap, at the zone-boundary point k = (0.5, 0, −0.5), is weak: its Kane energy 2|p|²/m is 0.17 eV, as a mean over polarisations. The first transition at that point whose mean Kane energy is 1 eV or more lies 0.70 eV higher.", "Some polarisation reaches 1 per μm at 3.29 eV, and at 3.73 eV all of them do, a spread of 0.44 eV. The first polarisation lies at 19° from b and the last at 29° from c, 61° apart.", "Up to 10 eV, the mean ε₂, smoothed by 0.1 eV, has peaks of 4.8 at 4.1 eV, 4.3 at 4.9 eV, 3.3 at 6.7 eV and 3.1 at 8.0 eV.", "The remaining notes are on the crystal's structure and ground state.", "Its volume ends 7% smaller than in the measured structure from which it began. The calculation leaves out thermal and zero-point expansion."]}, "run_times": {"this_property": ["HSE06 single point with band energies (56 atoms, 18 k-points, bands at 6 k-points): 38 s on 32 vCPUs (AMD EPYC).", "r²SCAN+rVV10 single point with independent-particle optics (56 atoms, 36 k-points, 262 bands, k·p interpolation between the k-points): 74 s on 16 vCPUs (AMD EPYC).", "r²SCAN+rVV10 single point with independent-particle optics (56 atoms, 36 k-points, 1 k-point for the optics, 75 empty bands): 40 s on 16 vCPUs (AMD EPYC).", "Together these used 51 vCPU-minutes."]}}